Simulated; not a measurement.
{"film": "amorphous In–Ga–Zn oxide (In:Ga:Zn = 2:3:1)", "defect": "one added H", "method": "Plane-wave PAW DFT in VASP 6.6.1, with the potentials In_d, Ga_d_GW, Zn, O and H, at 450 eV, in a periodic amorphous cell of about 72 metal atoms, made self-consistent at the one k-point (¼, ¼, ¼). Each run begins with a rough one in PBEsol, which in a charged cell gives a BRMIX warning, as it starts from neutral atoms. Every run is a single point at a structure that r²SCAN relaxed in our DFT code, in a cell that a learned potential had quenched. A defect's structure is a minimum from a search about one site. It needn't be the lowest there, nor its charge the stable one. The cell has one defect for about 100 O, and a uniform background cancels any charge. Its O are matched to the perfect film's by the least movement, which also names any vacant site, and a distance from the defect is from the nearest of that site and its H. r²SCAN and LAK are meta-GGAs, and HSE06 is a screened hybrid. A shift is a core electron's binding energy, as XPS sees it, less its element's mean in the perfect cell. An initial-state shift has no hole, and is that of the depth of r²SCAN's 1s level, for the metals too. A shift with the hole comes from the cost in total energy of taking an electron from one atom's O 1s, In 3d, Ga 2p or Zn 2p shell and out of the cell, while the valence electrons relax, without spin, and the atoms and the other core electrons are held. That cost less the 1s level's depth is set against its mean over eight O, or two atoms of that metal, drawn at random from the perfect cell, and the difference is added to the initial-state shift. A defect's cell is aligned with the perfect one on the levels of the half of the atoms that lie furthest from the defect. The atoms described are any hydroxyl's O, the nearest metal to any H on metal and, where electrons are trapped, the nearby metal or pair of metals whose spheres gain most s electrons in r²SCAN. Beside an H, those must also match the metals that hold the electrons in our DFT code. If that leaves no O or no metal, the most changed one is added, which is that within 4 Å whose 1s level the defect moves most, up or down. In, Ga and Zn count as bonded to O within 2.65, 2.35 and 2.5 Å, and to H within 2.45, 2.2 and 2.25, and H to O within 1.3.", "film's_making": "The film is modelled by 8 cubic, periodic and stoichiometric cells of 174 atoms, with no surface and no hydrogen of their own. A learned potential cooled each from a melt, at 10 K/ps from 1,900 to 700 K, at no pressure. r²SCAN relaxed the cells to zero pressure, though a cube keeps a shear stress of about 1 GPa, and aged them: it put a vacancy (neutral, and +2) or a proton at each O, or a hydride beside each metal atom, relaxed, undid that and relaxed again, and kept any form that was over 0.04 eV lower with no O–O or metal–metal bond. A wider search can still find lower ones. A sputtered or ALD film isn't made so, and its structure may differ.", "known_errors": "An initial-state shift can have the wrong sign beside a defect: in our first 450 or so defects, r²SCAN's hole added 0.4 to 1.0 eV at a hydroxyl, and took 0.3 to 1.0 eV from a metal with trapped electrons, 0.2 ± 0.1 from a hydride's metal and 0.1 ± 0.2 from an O beside a vacancy. Beside a charged defect that was alone, with no free carriers, the shifts would be roughly 0.2 eV higher for each positive charge and lower for each negative one, which can be 100% of them, and that isn't added. The few drawn atoms leave the zero of the shifts with a hole unsure by about 0.04 eV, or 8% of a shift of 0.5 eV. In five defects' cells, a cutoff of 600 eV or four k-points moved r²SCAN's shifts by at most 0.01 eV, or 2% of their mean size. Between gases, such shifts were within about 5% of those of PySCF with all electrons, though each metal had only two or three gases. No larger cell was tried, and no second code has repeated a film.", "lab_check": "Against hydroxyls' measured O 1s shifts in eight crystalline hydroxides and oxyhydroxides, r²SCAN's were 14% (0.16 eV) off on average, mostly too small, which passes our bar of 25%. LAK's and HSE06's were 12% off. In amorphous InGaZnO₄, ZnGa₂O₄ and ZnAl₂O₄, seven separations of O 1s from a metal's line, less the same in that metal's own oxide, were 92% (0.23 eV) off in r²SCAN, which misses that bar, though the sources themselves scatter by 0.1 to 0.3 eV. The shifts of metal–metal bonds in GaSe and InSe had the right sign and were 33% too small, but are too few for a test. No shift at a vacancy or a hydride was checked.", "series": "XPS shifts: added H atoms in amorphous In–Ga–Zn oxide (In:Ga:Zn = 2:3:1)", "cell": {"name": "cell 5, site 122", "atoms_with_no_defect": "In24 Ga36 Zn12 O102", "side_Å": 12.95, "film's_density_g/cm³": 5.81}, "charge": "−1", "hydrogen_is": "H on metal", "atoms_within_4_Å_of_the_defect_or_described_below,_by_their_numbers_in_this_cell,_xyz_in_Å": "H 174: 0.00 0.00 0.00; Ga 57: 0.44 -0.58 1.38; O 135: 1.60 -0.03 -1.58; Ga 56: -1.94 -1.15 0.05; O 122: 0.28 2.34 0.02; O 84: -0.81 -1.91 1.30; Ga 25: 0.09 -0.60 -2.43; O 128: -1.49 -1.23 -1.73; O 123: -2.44 0.42 0.93; Ga 28: 1.74 1.83 -1.02; O 76: 0.11 0.80 2.62; O 154: 2.07 -1.33 1.63; Ga 33: 0.93 2.23 1.79; In 4: -2.04 2.26 -0.16; O 88: -2.63 1.27 -1.92; Zn 61: -1.79 0.88 2.88; O 114: 2.69 1.73 1.61; O 156: -0.29 0.72 -3.69; Ga 51: 3.48 -0.35 -1.72; O 107: 0.66 -2.27 -3.11; O 86: 3.56 1.37 -0.95; Zn 66: 2.64 -2.92 0.66", "about_this_form": ["This form came from a search for H on metal, which usually isn't the lowest at this charge: in r²SCAN a hydroxyl beside a metal–metal bond is often lower."], "atoms": [{"line": "O 1s of atom 84", "is": "the most changed O within 4 Å", "neighbours_(and_how_many_O_each_metal_has)": "Ga at 1.83 Å (3 O), Ga at 1.85 Å (4 O), Ga at 1.87 Å (5 O)", "from_the_defect_Å": 2.45, "in_the_perfect_film": "Ga at 1.80 Å (4 O), Ga at 1.84 Å (4 O), Ga at 1.95 Å (5 O)", "moved_from_there_Å": 0.25, "initial-state_shift_in_r²SCAN_eV": -0.39, "of_which_the_change_from_the_perfect_film_eV": -0.73, "shift_with_the_hole_eV": {"r²SCAN": -0.11, "LAK": -0.11, "HSE06": -0.11}}, {"line": "Ga 2p of atom 57", "is": "the nearest metal to an H on metal", "neighbours": "O at 1.81, 1.83 and 1.88 Å; H at 1.56 Å; nearest metal Ga at 2.78 Å", "from_the_defect_Å": 1.56, "in_the_perfect_film": "O at 1.80, 1.80, 1.83 and 1.94 Å; nearest metal Ga at 2.67 Å", "moved_from_there_Å": 0.76, "initial-state_shift_in_r²SCAN_eV": -0.33, "of_which_the_change_from_the_perfect_film_eV": -0.62, "shift_with_the_hole_eV": {"r²SCAN": -0.45, "LAK": -0.48, "HSE06": -0.5}}], "other_atoms_within_4_Å": {"columns": "the atom (and its neighbours), its distance from the defect in Å, its initial-state shift in r²SCAN, and the change in that from the perfect film, in eV", "rows": ["O 135 (Ga3) 2.25 0.08 -0.11", "Ga 56 (4 O) 2.26 -0.27 -0.10", "O 122 (InGa2) 2.35 0.11 -0.14", "Ga 25 (4 O) 2.50 0.11 0.08", "O 128 (Ga2Zn) 2.60 -0.01 -0.02", "O 123 (In2GaZn) 2.64 0.07 -0.16", "Ga 28 (4 O) 2.73 0.05 0.06", "O 76 (Ga2Zn) 2.74 0.18 -0.54", "O 154 (Ga2Zn) 2.95 -0.01 -0.14", "Ga 33 (4 O) 3.01 0.16 -0.10", "In 4 (6 O) 3.05 0.18 0.04", "O 88 (InGaZn) 3.49 -0.77 0.02", "Zn 61 (5 O) 3.50 0.10 -0.03", "O 114 (InGa2) 3.58 -0.09 -0.04", "O 156 (Ga2Zn) 3.77 -0.08 -0.01", "Ga 51 (5 O) 3.90 0.13 -0.01", "O 107 (Ga2Zn) 3.91 0.44 -0.06", "O 86 (InGa2) 3.93 -0.54 -0.02", "Zn 66 (4 O) 4.00 0.04 -0.15"]}, "initial-state_shifts_in_r²SCAN_of_the_cell's_102_O": {"mean_change_from_the_perfect_film_of_the_12_within_4_Å_eV": -0.16, "greatest_eV": {"here": 0.93, "at_the_same_sites_in_the_perfect_film": 1.01}, "number_over_+0.8_eV": {"here": 1, "at_the_same_sites_in_the_perfect_film": 2}}, "rough_addition_to_the_shifts_beside_the_defect_if_it_were_alone,_with_no_background_or_free_carriers,_as_a_point_charge_in_the_film's_calculated_static_permittivity_eV": -0.2, "mean_seconds_for_one_hole_on_16_vCPUs,_with_the_last_two_starting_from_r²SCAN's_orbitals": {"the start in PBEsol": 346, "r²SCAN": 425, "LAK": 554, "HSE06": 3122}, "run_times": ["r²SCAN ground state, with core levels and field gradients, in VASP, 2 runs (174 to 175 atoms): 742 to 768 s each on 16 vCPUs (Intel Xeon).", "single points with a core hole in r²SCAN, then LAK, then HSE06, in VASP, 2 runs (175 atoms): 3,531 to 5,367 s each on 16 vCPUs (AMD EPYC, Intel Xeon).", "LAK ground state, with core levels and field gradients, in VASP (175 atoms): 581 s on 16 vCPUs (Intel Xeon).", "HSE06 ground state, with core levels and field gradients, in VASP (175 atoms): 3,681 s on 16 vCPUs (Intel Xeon)."]}